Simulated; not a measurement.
{"formula": "Y3SbO7", "space_group": "Cmcm", "property": "vacancy", "of": {"defect": "Y vacancy", "site": ["Y", "8g", 0.2343, 0.2656, 0.25], "charge": 0}, "method": {"name": "r²SCAN supercell, relaxed in a fixed cell", "program": "dft", "known_error": "In 25 pure metals the vacancy's energy was 0.3 eV from the measured one on average and up to 1.1 eV off, and five vacancies other than O's in compounds with a gap were 0.2 to 1.1 eV too low; no alloy or metallic compound was checked, and of magnetic compounds only two oxides, whose O vacancies were 0.3 and 0.9 eV too high."}, "notes": ["It is in a supercell of 88 atoms that repeats every 10.5 Å.", "In the compound the chemical potential of Y is at most its element's, and wherever it is lower, the vacancy costs less by as much.", "Only the neutral defect was calculated, though in a crystal with a gap a charged one may cost less.", "An element's sites are numbered in the order in which the structure lists them.", "The values leave out spin–orbit coupling.", "The remaining notes are on the crystal's structure and ground state.", "The gap in r²SCAN is typically 20 to 30% too narrow, by our tests."], "caution": "Some of these results are doubtful; see the notes after them.", "values": {"formation_energy_with_its_atom_put_in_its_element_eV": 13.24, "the_same_with_no_atom_moved_eV": 15.89, "element_as": "hcp Y (space group P6_3/mmc, ferromagnetic in r²SCAN, unlike the real metal; the moments lower that metal by about 40 meV per Y atom)", "change_of_net_moment_muB": 1.0}, "structure": {"cell": {"a": 7.422, "b": 10.495, "c": 7.462}, "sites": [["Y", "4a", 0, 0, 0], ["Y", "8g", 0.2343, 0.2656, 0.25], ["Sb", "4b", 0, 0.5, 0], ["O", "4c", 0, 0.1376, 0.25], ["O", "4c", 0, 0.4322, 0.25], ["O", "4c", 0, 0.8703, 0.25], ["O", "16h", 0.1959, 0.3755, 0.5299]], "relaxed_in": "r²SCAN", "starting_structure": "a calculated one from the Materials Project"}, "ground_state": {"method": "r²SCAN", "program": "dft", "energy_above_hull_meV_per_atom": 0, "magnetic_order": "none"}, "notes_on_the_results": {"notes": ["Of the sites that DFT relaxed, the cheapest is Y2.", "Relaxing moves the nearest atoms: 7 O by between 0.43 Å inwards and 0.32 Å outwards. That counts only the distance from the site, and the whole move is up to 1.59 Å. The distances that shorten by 0.4 Å or more, to under 3.6 Å, are 1 O–O from 2.79 to 1.32 Å, 1 O–Y from 4.34 to 3.18 Å, 1 O–Y from 4.08 to 3.51 Å, 1 O–Sb from 4.40 to 3.05 Å, 1 O–O from 4.13 to 2.87 Å, 1 O–O from 3.73 to 2.97 Å and 5 more, which may include new bonds.", "The crystal's gap in r²SCAN is 3.84 eV, and the vacancy leaves 1.0 empty states in it, about 1.0 eV above the valence band.", "Many real oxides, nitrides and halides trap a hole on one or two anions beside a cation's vacancy, and a functional without exact exchange tends to spread it. So such a vacancy's empty levels may lie much deeper in the gap, and nothing here shows that it is a shallow acceptor.", "A learned potential (PET-OMat) gave DFT its first guesses. It also pushed the atoms around this vacancy to look for other minima, and the lowest that it reached in that way led DFT to the form that counts. Such a search can miss a still lower one. 15 further starting structures for DFT had a new bond between two of the vacancy's anions, or one anion moved into the empty site. Those gave no clearly lower form. Also relaxed: Y1 from a pushed guess, 0.56 eV higher (its largest move is O's 1.35 Å and its shortest new contact is O–O at 1.35 Å); Y1 from a starting structure with an anion in the empty site, 0.78 eV higher (its largest move is O's 1.58 Å and its shortest new contact is O–O at 1.33 Å); Y1 from a starting structure with bonded anions, 0.84 eV higher (its largest move is O's 1.56 Å and its shortest new contact is O–O at 1.34 Å); Y1 from its first guess, 0.95 eV higher; Y2 from its first guess, 1.22 eV higher; Y2 from a starting structure with an anion in the empty site, 1.37 eV higher; Y2 from a starting structure with bonded anions, 1.65 eV higher; Y2 from a starting structure with bonded anions, 1.70 eV higher; Y1 from a starting structure with bonded anions, 1.89 eV higher; Y2 from a starting structure with an anion in the empty site, 2.33 eV higher; Y1 from a starting structure with bonded anions, 2.68 eV higher; Y2 from a starting structure with bonded anions, 2.91 eV higher.", "The remaining notes are on the crystal's structure and ground state.", "Learned potentials relaxed some other structures of this formula and put them higher, and DFT didn't calculate them, so one may still be lower."]}, "run_times": {"this_property": ["The learned potential PET-OMat, relaxations of a supercell with a vacancy (87 atoms, 2 defect positions): 99 s on 16 vCPUs (Intel Xeon).", "r²SCAN relaxation in a fixed cell, 43 runs (9 k-points): from 23 s (87 atoms, 5 steps) to 5.2 min (87 atoms, spin-polarised, 12 steps) on 16 vCPUs (AMD EPYC), summing to 76 min.", "r²SCAN single point, 44 runs (87 atoms, spin-polarised): from 25 s (9 k-points) to 89 s (16 k-points) on 16 vCPUs (AMD EPYC), summing to 38 min.", "r²SCAN single point, 2 runs (22 atoms): 10 s (36 k-points) and 13 s (64 k-points) on 4 vCPUs (AMD EPYC).", "Together these used 31 vCPU-hours.", "Its runs, timed or not, include those on the perfect crystal, but not any shared ones behind its element's energy."]}}